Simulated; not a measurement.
{"formula": "C8H14ClN3O4S", "space_group": "P2_1", "property": "spin–orbit splittings at the band edges", "method": {"name": "r²SCAN with spin–orbit coupling", "program": "dft", "known_error": "In our tests on 11 semiconductors with no atom heavier than tellurium, r²SCAN's split-off energies were typically 5% under the measured ones (in Carrier and Wei, arXiv:cond-mat/0403409), while its gaps are usually too narrow, and its spin splittings have had only one test against measurement (Sakano et al., arXiv:1205.3005)."}, "notes": ["The bands, and so the gap, were made self-consistent with spin–orbit coupling, with no atom moved.", "Coordinates of k are in the reciprocal axes of the conventional cell.", "The remaining notes are on the crystal's structure and ground state.", "In a crystal of molecules, the gap in r²SCAN+rVV10 was typically 35 to 45% narrower than by G₀W₀ in our tests."], "structure": {"cell": {"a": 5.172, "b": 16.975, "c": 6.721, "beta": 98.8}, "sites": [["C", "2a", 0.0294, 0, 0.316], ["C", "2a", 0.087, 0.745, 0.4666], ["C", "2a", 0.1571, 0.9933, 0.5327], ["C", "2a", 0.1991, 0.6653, 0.1932], ["C", "2a", 0.3001, 0.7125, 0.597], ["C", "2a", 0.418, 0.0792, 0.7619], ["C", "2a", 0.451, 0.6581, 0.5213], ["C", "2a", 0.4555, 0.499, 0.1923], ["H", "2a", -0.0079, 0.94, 0.2574], ["H", "2a", 0.045, 0.3207, 0.3345], ["H", "2a", 0.0323, 0.9585, 0.6165], ["H", "2a", 0.07, 0.0795, 0.1165], ["H", "2a", 0.1092, 0.2422, 0.8231], ["H", "2a", 0.1615, 0.5282, 0.6859], ["H", "2a", 0.1363, 0.3566, 0.0383], ["H", "2a", 0.1684, 0.8555, 0.9681], ["H", "2a", 0.2279, 0.3165, 0.5814], ["H", "2a", 0.2458, 0.5025, 0.1417], ["H", "2a", 0.3396, 0.73, 0.7533], ["H", "2a", 0.3759, 0.1073, 0.8996], ["H", "2a", 0.3857, 0.1292, 0.3871], ["H", "2a", 0.451, 0.9695, 0.9223], ["O", "2a", 0.0041, 0.872, 0.8872], ["O", "2a", 0.1525, 0.645, 0.0162], ["O", "2a", 0.1856, 0.0426, 0.1978], ["O", "2a", 0.1876, 0.0703, 0.6262], ["N", "2a", 0.048, 0.7195, 0.2725], ["N", "2a", 0.0755, 0.2973, 0.4784], ["N", "2a", 0.4051, 0.6352, 0.3253], ["S", "2a", 0.4799, 0.9484, 0.5687], ["Cl", "2a", 0.4532, 0.3136, 0.8983]], "relaxed_in": "r²SCAN+rVV10", "starting_structure": "a measured one from the Crystallography Open Database"}, "values": {"r²SCAN_gap_without_the_coupling_eV": 3.23, "r²SCAN_gap_with_the_coupling_eV": 3.23, "valence_top_at": "zone-boundary point k = (0.5, 0, 0)", "conduction_bottom_at": "near k = (0.42, 0.08, −0.17)", "valence_spin_splitting_meV": 0, "valence_spin_splitting_coefficient_α_eV_Å": "under 0.05", "conduction_spin_splitting_meV": 0}, "ground_state": {"method": "r²SCAN+rVV10", "program": "dft", "energy_above_hull_meV_per_atom": 186, "magnetic_order": "none"}, "notes_on_the_results": {"notes": ["Without the coupling, neither edge is a threefold level that lies clear of the other bands, so no split-off energy is given.", "Spins at the valence edge: the band's two branches lie within 1 meV of each other. Near the zone-boundary point k = (0.5, 0, 0) they have no splitting that is linear in k, or one with a coefficient under 0.05 eV Å.", "Spins at the conduction edge: the band's two branches lie within 1 meV of each other. The edge is a valley away from the k-points at which time reversal makes them meet, so it has no linear coefficient."]}, "run_times": {"this_property": ["r²SCAN single point, 2 runs (62 atoms): 11 s (18 k-points) and 46 s (72 k-points) on 16 vCPUs (Intel Xeon).", "r²SCAN single point with band energies, 2 runs (62 atoms, 18 k-points): 22 s (bands at 15 k-points) and 38 s (bands at 56 k-points) on 16 vCPUs (Intel Xeon).", "r²SCAN+SOC single point with band energies (62 atoms, 18 k-points, with a search for the band edges over many further k-points): 3.7 min on 16 vCPUs (Intel Xeon).", "Together these used 90 vCPU-minutes."]}}